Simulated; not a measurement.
{"formula": "Lu2O3", "space_group": "R-3c", "property": "infrared spectrum", "method": {"name": "r²SCAN, from the harmonic vibrations at Γ and the Born charges", "program": "dft", "known_error": "In our tests of r²SCAN on 200 measured infrared and Raman lines of 41 crystals, half of the frequencies were within 1.6% and nine in ten within 7%, soft ones worst, but no intensity was compared with a measurement."}, "notes": ["By symmetry, the optical modes are 2A1g + 5Eg, seen in Raman spectra alone; 2A2u + 4Eu, seen in infrared spectra alone; and 2A1u + 3A2g, seen in neither.", "Only a few kinds of bond are examined in naming a mode's motion, so it may also stretch others.", "The lines are at their harmonic, transverse frequencies. Stability away from Γ wasn't calculated. Intensities are areas, averaged over directions and for a mole of the formula as it's written. A relative one has the largest as 100, and is null where symmetry forbids the line. Brackets give the direction of the field that is absorbed. Only the main shares of the kinetic energy are given.", "The remaining notes are on the crystal's structure and ground state.", "The gap in r²SCAN is typically 20 to 30% too narrow, by our tests."], "caution": "The crystal's structure or ground state is in some doubt; see the notes after the results.", "structure": {"cell": {"a": 5.631, "c": 14.852}, "sites": [["Lu", "12c", 0, 0, 0.1426], ["O", "18e", 0.2946, 0, 0.25]], "relaxed_in": "r²SCAN", "starting_structure": "a calculated one from the Alexandria database"}, "values": {"infrared_active_lines": 6, "strongest_line_cm-1": 288, "its_intensity_km_per_mol": 1817, "total_intensity_km_per_mol": 3990, "highest_polar_longitudinal_frequency_cm-1": 609, "lines": [{"frequency_cm-1": 112, "symmetry": "A2g", "relative_intensity": null, "raman_active": false, "kinetic_energy": "Lu 100%"}, {"frequency_cm-1": 137, "symmetry": "Eu (⊥ c)", "relative_intensity": 0, "raman_active": false, "kinetic_energy": "Lu 99%"}, {"frequency_cm-1": 146, "symmetry": "A1g", "relative_intensity": null, "raman_active": true, "kinetic_energy": "Lu 100%"}, {"frequency_cm-1": 151, "symmetry": "Eg", "relative_intensity": null, "raman_active": true, "kinetic_energy": "Lu 99%"}, {"frequency_cm-1": 181, "symmetry": "Eg", "relative_intensity": null, "raman_active": true, "kinetic_energy": "Lu 98%"}, {"frequency_cm-1": 195, "symmetry": "A1u", "relative_intensity": null, "raman_active": false, "kinetic_energy": "Lu 100%"}, {"frequency_cm-1": 268, "symmetry": "A2u (∥ c)", "relative_intensity": 46, "raman_active": false, "kinetic_energy": "O 89%"}, {"frequency_cm-1": 284, "symmetry": "Eg", "relative_intensity": null, "raman_active": true, "kinetic_energy": "O 99%"}, {"frequency_cm-1": 288, "symmetry": "Eu (⊥ c)", "relative_intensity": 100, "raman_active": false, "kinetic_energy": "O 90%"}, {"frequency_cm-1": 336, "symmetry": "A2g", "relative_intensity": null, "raman_active": false, "kinetic_energy": "O 100%"}, {"frequency_cm-1": 386, "symmetry": "Eu (⊥ c)", "relative_intensity": 48, "raman_active": false, "kinetic_energy": "O 98%", "motion": "stretches Lu–O"}, {"frequency_cm-1": 412, "symmetry": "Eg", "relative_intensity": null, "raman_active": true, "kinetic_energy": "O 98%", "motion": "stretches Lu–O"}, {"frequency_cm-1": 430, "symmetry": "A2u (∥ c)", "relative_intensity": 20, "raman_active": false, "kinetic_energy": "O 99%", "motion": "stretches Lu–O"}, {"frequency_cm-1": 451, "symmetry": "A1g", "relative_intensity": null, "raman_active": true, "kinetic_energy": "O 100%", "motion": "stretches Lu–O"}, {"frequency_cm-1": 475, "symmetry": "Eu (⊥ c)", "relative_intensity": 6, "raman_active": false, "kinetic_energy": "O 99%", "motion": "stretches Lu–O"}, {"frequency_cm-1": 508, "symmetry": "Eg", "relative_intensity": null, "raman_active": true, "kinetic_energy": "O 99%", "motion": "stretches Lu–O"}, {"frequency_cm-1": 569, "symmetry": "A1u", "relative_intensity": null, "raman_active": false, "kinetic_energy": "O 100%", "motion": "stretches Lu–O"}, {"frequency_cm-1": 615, "symmetry": "A2g", "relative_intensity": null, "raman_active": false, "kinetic_energy": "O 100%", "motion": "stretches Lu–O"}]}, "ground_state": {"method": "r²SCAN", "program": "dft", "energy_above_hull_meV_per_atom": 44, "magnetic_order": "none"}, "notes_on_the_results": {"notes": ["The Born charges, as means over directions and each element's atoms, are 3.72 for Lu and −2.48 for O. A line's dipole needn't follow from the mean Born charges, since their principal values run from −2.97 to −1.75 for O.", "The remaining notes are on the crystal's structure and ground state.", "The crystal lies 44 meV per atom above another structure of this formula, a measured one (COD 1537844) in space group Ia-3."]}, "run_times": {"this_property": ["r²SCAN DFPT Γ-point phonons, permittivity and Born charges with their ground state (10 atoms, 4×4×4 k-mesh, further k-points of its own for the field's response): 31 s on 16 vCPUs (Intel Xeon)."]}}